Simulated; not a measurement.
{"formula": "Zr5Ni", "space_group": "P4/mmm", "property": "Bader charges", "method": {"name": "r²SCAN, with Bader's analysis of an all-electron density by linearised augmented plane waves (LAPW), on the structure that was relaxed by PAW", "program": "The DFT code, after a first analysis in the DFT code", "known_error": "LAPW is used since a first analysis by PAW showed a very flat density between the atoms. There a small change of the density can create, remove or multiply the electrons outside the atoms, and the DFT code warns that even a small error or strain can change an atom's charge by over 1 e. We give no figure for LAPW's own error, and these values are for one functional, one volume and one k-mesh, and for its default basis. A larger basis can still change or remove a faint maximum."}, "notes": ["Sites are numbered by element in the order of the structure's list, and are given only where an element's atoms differ by 0.05 e or more.", "A Bader charge is not an oxidation state: in a salt it's usually smaller, and in an alloy it also counts how the atoms share the space.", "Our own script averages the atoms' charges, and gives any maximum of the density on a bond between two like atoms of a non-metal or metalloid to those atoms.", "Electrons between the atoms, as in an electride, count as an atom's unless the density has a maximum there."], "values": {"mean_charges_e": {"Zr": 0.33, "Ni": -1.46}, "charges_of_unlike_sites_e": {"Zr1": -0.06, "Zr2": 0.72, "Zr3": 0.13}, "mean_basin_volumes_Å3": {"Zr": 21.0, "Ni": 19.3}, "electrons_outside_the_atoms_per_formula_unit": 0.18}, "structure": {"cell": {"a": 3.207, "c": 12.167}, "sites": [["Zr", "1a", 0, 0, 0], ["Zr", "2g", 0, 0, 0.3682], ["Zr", "2h", 0.5, 0.5, 0.1878], ["Ni", "1d", 0.5, 0.5, 0.5]], "relaxed_in": "r²SCAN", "starting_structure": "a calculated one from the Alexandria database"}, "ground_state": {"method": "r²SCAN", "program": "dft", "energy_above_hull_meV_per_atom": 61, "magnetic_order": "none"}, "notes_on_the_results": {"notes": ["The density has maxima away from the nuclei, whose 0.18 electrons per formula unit belong to no atom.", "Those maxima are faint: on the way to a nearby nucleus the density falls by at most 0.13%. The charges of a formula unit's atoms add up to the electrons outside the atoms, and so depend on them too.", "No other run in this record confirms LAPW's figures."]}, "run_times": {"this_property": ["r²SCAN single point with Bader charges (6 atoms, 676 k-points): 26 s on 4 vCPUs (AMD EPYC).", "r²SCAN all-electron LAPW single point with Bader charges (6 atoms, 676 k-points): 75 s on 4 vCPUs (Intel Xeon).", "Together these used 6.7 vCPU-minutes."]}}